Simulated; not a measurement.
{"formula": "LaVO4", "space_group": "P2_1/c", "property": "an insulator's band gap by Slater's half-occupation idea, a semilocal stand-in for GW", "method": {"name": "the DFT-1/2 method, starting from the crystal as relaxed in r²SCAN", "program": "VASP 6.6.1; Quantum ESPRESSO 7.5 for the free atoms' tabulated potentials", "run_in": "PBEsol-1/2", "in_general": "Ferreira, Marques and Teles's method (2008) adds to PBEsol the change in an atom's potential on losing half an electron, cut off to give the widest gap. It is self-consistent, without spin–orbit coupling. Against Tran and Blaha's measured gaps (2017), ours average 0.3 eV too wide for 32 semiconductors (at worst 1.0), and too narrow for five wide-gap oxides (0.5), seven wide-gap halides (1.0), and copper(I) oxide and halides (0.9). Quantum ESPRESSO's atomic code gives that change in the potential, and VASP the levels. Our own scripts trim the change, add it to the PAW data, choose the shells and radii, and find the band edges.", "caveats": ["Its base functional and its rule for d shells were kept here partly because the alternatives overshot measured gaps further, and this crystal may have been among those compared."]}, "values": {"band_gap_in_PBEsol-1/2_in_eV": 4.56, "excess_of_the_least_direct_gap_over_the_band_gap_in_PBEsol-1/2_in_eV": 0.06}, "structure": {"cell": {"a": 6.724, "b": 7.29, "c": 8.4, "beta": 125.73}, "sites": [["La", "4e", 0.1756, 0.1564, 0.2781], ["V", "4e", 0.3138, 0.6649, 0.1988], ["O", "4e", 0.1116, 0.6562, 0.6141], ["O", "4e", 0.1814, 0.0016, 0.7541], ["O", "4e", 0.3424, 0.6054, 0.0181], ["O", "4e", 0.391, 0.2202, 0.1183]], "relaxed_in": "r²SCAN", "starting_structure": "a measured one from the Crystallography Open Database"}, "notes_on_the_results": {"notes": ["Band gap in PBEsol-1/2, by VASP, on the structure that r²SCAN gave: 4.56 eV, indirect, from the zone-boundary point k = (0.5, 0, 0) to a point near k = (0, 0, 0.3). The least direct gap is 4.61 eV, at a point near k = (0.5, 0.09, 0). Here k is in the reciprocal axes of the conventional cell.", "In plain PBEsol, the valence top's projection on the atoms' orbitals is 97% O p. Half an electron was taken from O 2p.", "The radius was scanned on a coarser k-mesh, where plain PBEsol gives a gap of 3.55 eV. With O 2p's potential cut off at 1.24, 1.45 and 1.70 Å, the gap is 4.47, 4.56 and 4.22 eV, so 1.38 Å was taken, at the peak of a curve through those.", "With the correction, the projection is 98% O p at the valence top, and 81% V d and 15% O p at the conduction bottom.", "Band gap in r²SCAN itself, by our DFT code in the ground state: 3.94 eV, indirect, from the zone-boundary point k = (0.5, 0, 0) to a point near k = (0.5, 0.38, 0)."]}, "run_times": {"this_calculation": ["VASP, PBEsol-1/2 ground state and band-edge search, with the coarser runs that choose the correction (24 atoms, 36 k-points): 33 min on 16 vCPUs (AMD EPYC)."]}}